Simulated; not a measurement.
{"formula": "NiMnSbO6", "space_group": "P-31c", "property": "band gap", "method": {"name": "HSE06, without phonons or spin–orbit coupling", "program": "dft", "known_error": "In our tests HSE06 and r²SCAN disagreed on which magnets are half-metals, as on Co₂MnSi and Co₂FeSi, and we have no test of one spin's gap against measurement."}, "notes": ["HSE06 exaggerates a metal's splitting of the spins, and can make a half-metal of one that really has no such gap, or no moments.", "The calculation keeps the crystal's symmetry, so it could miss a gap that needs orbitals or charges to order, or atoms to pair.", "The remaining notes are on the crystal's structure and ground state.", "r²SCAN+U can choose the wrong magnetic order, or give one to a crystal that really has none."], "caution": "The crystal's structure or ground state is in some doubt; see the notes after the results.", "structure": {"cell": {"a": 5.031, "c": 8.563}, "sites": [["Ni", "2b", 0, 0, 0], ["Mn", "2c", "1/3", "2/3", 0.25], ["Sb", "2d", "2/3", "1/3", 0.25], ["O", "12i", 0.0134, 0.3553, 0.1296]], "relaxed_in": "r²SCAN+U (U = 2.4 eV on Ni and 1.7 eV on Mn)", "starting_structure": "a calculated one from the Alexandria database"}, "values": {"band_gap_eV": 0.0, "gap_of_one_spin_eV": 4.19}, "ground_state": {"method": "r²SCAN+U", "program": "dft", "energy_above_hull_meV_per_atom": 154, "band_gap_eV": 0.0, "band_gap_with_spin_orbit_eV": 0.0, "magnetic_order": "ferrimagnetic"}, "notes_on_the_results": {"notes": ["It is a half-metal in HSE06: the spin of the positive moments has a gap of 4.19 eV, with the Fermi level about 0.8 eV above the gap's lower edge.", "In r²SCAN+U it is a half-metal too.", "The remaining notes are on the crystal's structure and ground state.", "The Mn ions lie on a symmetry axis and, by a rough count from the net moment, may have their d level partly filled, and no run started from a Jahn–Teller distortion that alternates from ion to ion. So r²SCAN+U could have missed a gap that needs such a distortion, or an order of the orbitals or charges.", "The crystal comes out as a metal with its U, which suits insulators: a U favours moments, and an order of charges or orbitals that would open a gap can be missed."]}, "run_times": {"this_property": ["HSE06 single point with band energies, 2 runs (18 atoms, 81 k-points, bands at 7 k-points, spin-polarised): 82 to 86 s each on 16 vCPUs (AMD EPYC).", "PBEsol+U single point, 6 runs (18 atoms, 18 k-points, spin-polarised): 8 to 14 s each on 4 vCPUs (AMD EPYC), summing to 66 s.", "PBEsol+U search for the lowest filling of the orbitals (18 atoms, 18 k-points, spin-polarised, light settings): 11 s on 4 vCPUs (AMD EPYC).", "Together these used 50 vCPU-minutes."]}}